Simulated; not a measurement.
{"molecule": "Rh(hfac)(CO)", "what": "How carbonyl(hexafluoroacetylacetonato)rhodium ionises, takes up an electron and breaks into ions, in the gas", "formula": "C6HF6O3Rh", "ligands": {"hfac": "hexafluoroacetylacetonato", "CO": "carbonyl"}, "about": "Each species is calculated as one molecule in vacuum, in its lowest form found. Molecules are chosen to fill series, and some have never been made.", "series": ["The ions of Rh(CO)X, in the gas", "The ions of Rh(hfac)L (L neutral), in the gas", "The ions of Rh(hfac)(CO)ₙ, in the gas", "Ions by the loss of X from Rh(CO)X, in the gas", "Ions by the loss of hfac from Rh(hfac)L (L neutral), in the gas", "Ions by the loss of hfac from Rh(hfac)(CO)ₙ, in the gas", "Ions by the loss of CO from Rh(CO)X, in the gas", "Ions by the loss of L from Rh(hfac)L (L neutral), in the gas"], "method": {"program": "PySCF 2.15.1, with density fitting. Our own code converges most of its orbitals, by direct minimisation, moves the atoms, and does some of its sums in a faster order.", "structures": "Relaxed in ωB97X-D3(BJ) and def2-TZVP (def2-SVP on C and H past 12 atoms), with core potentials beyond Kr, and with diffuse s and p functions for an anion. Differences of its forces gave the harmonic vibrations. Hirshfeld's charges and spins rest on spherical, spin-restricted Hartree–Fock atoms in their ground configurations, with fractional fillings.", "search": "A neutral's shapes, conformers and spins were searched with the learned potential OrbMol-v2, and then with DFT. Each ion was relaxed in its likely spins, first in def2-SVP, from the neutral's structure, from forms that the potential proposed and, with up to 8 atoms, from stretched and bent ones. It's the lowest form that any start reached, even if its bonds changed. Other isomers weren't searched for, and may lie lower.", "energies": "Differences of single points on those structures, with all electrons and scalar relativity (X2C), in x2c-TZVPPall with diffuse s, p and d functions (on H, x2c-TZVPall with a diffuse s). Each electronic state is the lowest found in ωB97X-D3(BJ), and the other methods start from it. Open shells are unrestricted, and so is a singlet where that was found to lower it. The main method is ωB97M-V, whose VV10 term is added after convergence, and B2GP-PLYP is a double hybrid. Each species has the spin that is lowest in ωB97M-V, unless all three other functionals put another lower. PBE0, and r²SCAN more so, tend to spread a hole or an extra electron too widely, which makes such ions too stable. An anion counts only if it holds its electron, in ωB97M-V and at its own structure, since the energy of one that doesn't depends on the basis.", "shared_terms": "Every method's value includes the same spin–orbit shift, from two-component X2C with Boettger's screening, in a split-valence basis, with 30% exact and 70% non-collinear Slater exchange, whose spin part is scaled where a transition metal's spin would otherwise change. In tests that scaling itself lowered a state by up to 0.14 eV (2% of an ionisation energy), and which states had it isn't recorded. The shift can also miss much of a degenerate level's lowering, which matters most in small radicals of heavy metals. Adiabatic values and thresholds are for 0 K, with the same unscaled zero-point energies. Vertical ones have none. An affinity is positive where the anion lies below the neutral.", "neutrals_whose_search_was_refined_in_PBE0-D3(BJ)_in_dft": ["Rh(hfac)(CO)", "hfac", "Rh(hfac)", "CO"]}, "checks_against_measurements": ["On 24 measured vertical ionisation energies of transition metals' compounds (d⁰ and d¹⁰ halides and oxides, metallocenes and two carbonyls), ωB97M-V is off by a mean of 0.22 eV (2.3%), which passes the limit of 5% that was set beforehand, as do its trends. It had no case like this one, so this counts as unchecked.", "On 23 measured adiabatic ionisation energies of transition metals' compounds (small oxides, carbonyls, Cp compounds and three monofluorides), ωB97M-V is off by a mean of 0.22 eV (2.9%), which passes the limit of 5% that was set beforehand, as do its trends. It had no case like this one, so this counts as unchecked.", "On 36 measured adiabatic electron affinities of transition metals' compounds (mostly oxides and carbonyls, with only two halides), ωB97M-V is off by a mean of 0.20 eV (9.8%), which passes the limit of 12% that was set beforehand, as do its trends. It had no case like this one, so this counts as unchecked.", "On 14 measured vertical detachment energies (two thirds of them of metal halides' closed-shell anions), ωB97M-V is off by a mean of 0.13 eV (2.7%), but that is too few to judge. It gave no value for 1 more. Its mean signed error is -2.0%, and its largest is 0.22 eV. Its differences between related molecules are 17% off, and 5 of the 5 that are clearly not zero have the right sign. The other methods' mean errors are PBE0-D3(BJ) 11.1% on 14, r²SCAN-D4 15.0% on 14, B2GP-PLYP-D3(BJ) 5.4% on 14, CCSD(T) 1.2% on 14.", "On 16 measured thresholds of dissociative ionisation (of halomethanes, three hydrides and three carbonyls), ωB97M-V is off by a mean of 0.25 eV (2.1%), which passes the limit of 3% that was set beforehand, as do its trends. It had no case like this one, so this counts as unchecked.", "Vertical affinities and the other thresholds have no check of their own."], "check_of_the_search": "120 of these molecules, of up to 25 atoms, were drawn at random and calculated again from other starts, with twice the search. Of 63 main-group ones, 59 kept their ionisation energies and adiabatic affinity within 0.05 eV (about 0.5% of an ionisation energy), and in 1 a value changed by over 0.2 eV or only one search found the ion. Of 57 with a transition metal, 54 kept their ionisation energies and adiabatic affinity within 0.05 eV (about 0.5% of an ionisation energy), and in none a value changed by over 0.2 eV or only one search found the ion.", "check_in_a_second_code": "Psi4 1.11 repeated ωB97M-V's single points for 56 small molecules drawn at random, from its own first guess and with no search for the electronic state. Of 99 adiabatic ionisation energies and affinities, 88 agree within 0.02 eV (about 0.2% of an ionisation energy, or 1% of an affinity), and 9 differ by over 0.1 eV. In 8 of those Psi4's total energies are the higher, as they would be if it stopped in a higher state. The median difference is 0.3 meV. ", "doubts": ["Some of these results are doubtful; see the notes after them."], "ionisation": {"vertical_ionisation_energy": {"eV": {"ωB97M-V": 8.61, "PBE0-D3(BJ)": 8.53, "r²SCAN-D4": 8.46, "B2GP-PLYP-D3(BJ)": 8.77}, "agreement": "They agree on its sign, and span 0.31 eV (4% of ωB97M-V's).", "of_which_eV": {"spin–orbit": -0.03}}, "adiabatic_ionisation_energy": {"eV": {"ωB97M-V": 8.37, "PBE0-D3(BJ)": 8.36, "r²SCAN-D4": 8.39, "B2GP-PLYP-D3(BJ)": 8.6}, "agreement": "They agree on its sign, and span 0.24 eV (3% of ωB97M-V's).", "of_which_eV": {"zero-point": 0.0, "spin–orbit": -0.03}}, "the_ion's_relaxation_from_the_neutral's_structure_in_ωB97M-V_eV": -0.24, "the_orbital_that_is_emptied_in_ωB97M-V": {"percent_on": {"Rh 4d": 85, "Rh 5s": 8, "O 2p": 4}, "rms_radius_Å": 1.2, "without_that_electron_it_is_a": "doublet"}}, "attachment": {"vertical_electron_affinity": {"eV": {"ωB97M-V": 1.74, "PBE0-D3(BJ)": 1.97, "r²SCAN-D4": 2.17, "B2GP-PLYP-D3(BJ)": 2.29}, "agreement": "They agree on its sign, and span 0.55 eV (32% of ωB97M-V's).", "of_which_eV": {"spin–orbit": -0.01}}, "adiabatic_electron_affinity": {"eV": {"ωB97M-V": 2.26, "PBE0-D3(BJ)": 2.35, "r²SCAN-D4": 2.46, "B2GP-PLYP-D3(BJ)": 2.62}, "agreement": "They agree on its sign, and span 0.36 eV (16% of ωB97M-V's).", "of_which_eV": {"zero-point": 0.07, "spin–orbit": 0.0}}, "anion's_vertical_detachment_energy": {"eV": {"ωB97M-V": 2.85, "PBE0-D3(BJ)": 2.88, "r²SCAN-D4": 2.98, "B2GP-PLYP-D3(BJ)": 3.23}, "agreement": "They agree on its sign, and span 0.38 eV (13% of ωB97M-V's).", "of_which_eV": {"spin–orbit": -0.04}}, "the_ion's_relaxation_from_the_neutral's_structure_in_ωB97M-V_eV": -0.44, "the_extra_electron's_orbital_in_the_relaxed_anion_in_ωB97M-V": {"percent_on": {"Rh 4d": 81, "Rh 5s": 16}, "rms_radius_Å": 1.2, "without_that_electron_it_is_a": "triplet"}}, "breaking": {"a_threshold_is": "The least energy that an electron has to bring, for two parts at rest in their lowest forms. An ion can appear later than that, since no barrier or rate of breaking is calculated, and attachment happens only at the molecule's resonances, which aren't calculated either. A negative threshold means that the step gives out energy. To break a bond into neutrals or an ion pair, an electron usually has to excite the molecule first, which can take several eV more than the energy given. Only the breaks that are listed were calculated, and another, such as one within a ligand or the loss of H2 or HX, may need less.", "breaks": [{"parts": [{"species": "Rh(CO)", "name": "carbonylrhodium", "spins": {"Rh(CO)": "doublet", "Rh(CO)⁺": "triplet", "Rh(CO)⁻": "singlet"}, "in_ωB97M-V_eV": {"adiabatic ionisation energy": 7.68, "adiabatic electron affinity": 0.85}}, {"species": "hfac", "name": "the neutral radical of the hexafluoroacetylacetonato ligand", "spins": {"hfac": "doublet", "hfac⁺": "singlet", "hfac⁻": "singlet"}, "in_ωB97M-V_eV": {"adiabatic ionisation energy, to hfac⁺ (rearranged)": 9.98, "adiabatic electron affinity": 4.0}, "notes": ["hfac⁺ has 1 new C–O contact at a bonding distance (1.57 Å).", "In the search's def2-SVP, the lowest form with the neutral's bonds is a triplet 0.9 eV higher, which may not be a minimum.", "In ωB97M-V the form found of hfac⁺ lies 0.07 eV above CF3C(O)CHCO and CF3⁺, so it's at best metastable, and a loose complex of those would be lower."]}], "thresholds": [{"bond dissociation energy at 0 K": "Rh(hfac)(CO) → Rh(CO) + hfac", "eV": {"ωB97M-V": 3.58, "PBE0-D3(BJ)": 3.67, "r²SCAN-D4": 3.92, "B2GP-PLYP-D3(BJ)": 3.78}, "agreement": "They agree on its sign, and span 0.34 eV (9% of ωB97M-V's).", "of_which_eV": {"zero-point": -0.14, "spin–orbit": -0.06}}, {"dissociative ionisation": "e⁻ + Rh(hfac)(CO) → Rh(CO)⁺ + hfac + 2 e⁻", "eV": {"ωB97M-V": 11.27, "PBE0-D3(BJ)": 11.47, "r²SCAN-D4": 11.86, "B2GP-PLYP-D3(BJ)": 11.75}, "agreement": "They agree on its sign, and span 0.59 eV (5% of ωB97M-V's).", "of_which_eV": {"zero-point": -0.14, "spin–orbit": -0.05}, "dissociation_energy_of_Rh(hfac)(CO)⁺_into_these_in_ωB97M-V_eV": 2.9}, {"dissociative ionisation": "e⁻ + Rh(hfac)(CO) → Rh(CO) + hfac⁺ (rearranged) + 2 e⁻", "eV": {"ωB97M-V": 13.57, "PBE0-D3(BJ)": 13.71, "r²SCAN-D4": 13.99, "B2GP-PLYP-D3(BJ)": 13.74}, "agreement": "They agree on its sign, and span 0.42 eV (3% of ωB97M-V's).", "of_which_eV": {"zero-point": -0.11, "spin–orbit": -0.06}, "dissociation_energy_of_Rh(hfac)(CO)⁺_into_these_in_ωB97M-V_eV": 5.2}, {"dissociative attachment": "e⁻ + Rh(hfac)(CO) → Rh(CO)⁻ + hfac", "eV": {"ωB97M-V": 2.73, "PBE0-D3(BJ)": 2.5, "r²SCAN-D4": 2.51, "B2GP-PLYP-D3(BJ)": 2.19}, "agreement": "They agree on its sign, and span 0.54 eV (20% of ωB97M-V's).", "of_which_eV": {"zero-point": -0.14, "spin–orbit": 0.02}, "dissociation_energy_of_Rh(hfac)(CO)⁻_into_these_in_ωB97M-V_eV": 4.99}, {"dissociative attachment": "e⁻ + Rh(hfac)(CO) → Rh(CO) + hfac⁻", "eV": {"ωB97M-V": -0.42, "PBE0-D3(BJ)": -0.31, "r²SCAN-D4": -0.1, "B2GP-PLYP-D3(BJ)": -0.39}, "agreement": "They agree on its sign, and span 0.32 eV (76% of ωB97M-V's).", "of_which_eV": {"zero-point": -0.13, "spin–orbit": -0.06}, "dissociation_energy_of_Rh(hfac)(CO)⁻_into_these_in_ωB97M-V_eV": 1.84}, {"ion pair": "e⁻ + Rh(hfac)(CO) → Rh(CO)⁺ + hfac⁻ + e⁻", "eV": {"ωB97M-V": 7.26, "PBE0-D3(BJ)": 7.48, "r²SCAN-D4": 7.85, "B2GP-PLYP-D3(BJ)": 7.58}, "agreement": "They agree on its sign, and span 0.59 eV (8% of ωB97M-V's).", "of_which_eV": {"zero-point": -0.13, "spin–orbit": -0.05}}]}, {"parts": [{"species": "Rh(hfac)", "name": "(hexafluoroacetylacetonato)rhodium", "spins": {"Rh(hfac)": "triplet", "Rh(hfac)⁺": "doublet", "Rh(hfac)⁻": "doublet"}, "in_ωB97M-V_eV": {"adiabatic ionisation energy": 8.15, "adiabatic electron affinity": 1.54}}, {"species": "CO", "name": "carbon monoxide", "spins": {"CO": "singlet", "CO⁺": "doublet"}, "in_ωB97M-V_eV": {"adiabatic ionisation energy": 14.21}, "notes": ["No form of CO⁻ was found that holds its electron and lies less than 1 eV above CO, in ωB97X-D3(BJ) and without zero-point energy."]}], "thresholds": [{"bond dissociation energy at 0 K": "Rh(hfac)(CO) → Rh(hfac) + CO", "eV": {"ωB97M-V": 1.88, "PBE0-D3(BJ)": 2.22, "r²SCAN-D4": 2.56, "B2GP-PLYP-D3(BJ)": 2.24}, "agreement": "They agree on its sign, and span 0.68 eV (36% of ωB97M-V's).", "of_which_eV": {"zero-point": -0.12, "spin–orbit": -0.03}}, {"dissociative ionisation": "e⁻ + Rh(hfac)(CO) → Rh(hfac)⁺ + CO + 2 e⁻", "eV": {"ωB97M-V": 10.02, "PBE0-D3(BJ)": 10.23, "r²SCAN-D4": 10.39, "B2GP-PLYP-D3(BJ)": 10.43}, "agreement": "They agree on its sign, and span 0.41 eV (4% of ωB97M-V's).", "of_which_eV": {"zero-point": -0.09, "spin–orbit": -0.05}, "dissociation_energy_of_Rh(hfac)(CO)⁺_into_these_in_ωB97M-V_eV": 1.66}, {"dissociative ionisation": "e⁻ + Rh(hfac)(CO) → Rh(hfac) + CO⁺ + 2 e⁻", "eV": {"ωB97M-V": 16.09, "PBE0-D3(BJ)": 16.19, "r²SCAN-D4": 16.4, "B2GP-PLYP-D3(BJ)": 16.27}, "agreement": "They agree on its sign, and span 0.31 eV (2% of ωB97M-V's).", "of_which_eV": {"zero-point": -0.11, "spin–orbit": -0.03}, "dissociation_energy_of_Rh(hfac)(CO)⁺_into_these_in_ωB97M-V_eV": 7.72}, {"dissociative attachment": "e⁻ + Rh(hfac)(CO) → Rh(hfac)⁻ + CO", "eV": {"ωB97M-V": 0.34, "PBE0-D3(BJ)": 0.5, "r²SCAN-D4": 0.58, "B2GP-PLYP-D3(BJ)": 0.83}, "agreement": "They agree on its sign, and span 0.49 eV (144% of ωB97M-V's).", "of_which_eV": {"zero-point": -0.19, "spin–orbit": -0.01}, "dissociation_energy_of_Rh(hfac)(CO)⁻_into_these_in_ωB97M-V_eV": 2.6}, {"ion pair": "e⁻ + Rh(hfac)(CO) → Rh(hfac)⁻ + CO⁺ + e⁻", "eV": {"ωB97M-V": 14.55, "PBE0-D3(BJ)": 14.48, "r²SCAN-D4": 14.41, "B2GP-PLYP-D3(BJ)": 14.86}, "agreement": "They agree on its sign, and span 0.45 eV (3% of ωB97M-V's).", "of_which_eV": {"zero-point": -0.19, "spin–orbit": -0.01}}]}], "notes": ["In ωB97M-V the lowest dissociative ionisation here is e⁻ + Rh(hfac)(CO) → Rh(hfac)⁺ + CO + 2 e⁻, at 10.02 eV. It's the lowest in the other methods too.", "In ωB97M-V the lowest dissociative attachment here is e⁻ + Rh(hfac)(CO) → Rh(CO) + hfac⁻, at -0.42 eV. It's the lowest in the other methods too."]}, "structures": [{"species": "Rh(hfac)(CO)", "spin": "singlet", "spins_relaxed": ["singlet", "triplet"], "electronic_energies_of_other_low_spins_over_this_one_eV": {"triplet": {"ωB97M-V": 0.36, "PBE0-D3(BJ)": 0.35, "r²SCAN-D4": 0.38, "B2GP-PLYP-D3(BJ)": 0.44}}, "in_ωB97X-D3(BJ)": {"parts": [{"part": "Rh", "count": 1, "Hirshfeld_charge_e": 0.3}, {"part": "hfac", "count": 1, "distances_Å": {"Rh–O": [1.993, 2.007]}, "Hirshfeld_charge_e": -0.28}, {"part": "CO", "count": 1, "distances_Å": {"Rh–C": 1.861}, "Hirshfeld_charge_e": -0.02}], "angles_degrees": {"C–Rh–O": [90, 178], "O–Rh–O": [93]}, "zero_point_energy_eV": 2.094, "atoms_Å": "Rh 0.000 0.000 0.000; F -2.319 -2.817 3.820; C -1.908 -2.840 2.543; F -2.969 -3.119 1.773; F -1.019 -3.835 2.412; C -1.270 -1.502 2.105; O -0.882 -1.541 0.905; C -1.193 -0.454 3.031; C -0.629 0.789 2.727; C -0.586 1.882 3.816; F -1.302 2.947 3.426; F 0.679 2.279 4.019; F -1.080 1.457 4.988; O -0.128 1.162 1.632; H -1.587 -0.617 4.031; C 0.160 -1.021 -1.548; O 0.253 -1.659 -2.488"}}, {"species": "Rh(hfac)(CO)⁺", "spin": "doublet", "⟨S²⟩_in_ωB97M-V": 0.75, "spins_relaxed": ["doublet", "quartet"], "starts_relaxed": {"by the learned potential": 28, "by DFT": 4}, "in_ωB97X-D3(BJ)": {"parts": [{"part": "Rh", "count": 1, "Hirshfeld_charge_e": 0.73, "Hirshfeld_spin": 0.97}, {"part": "hfac", "count": 1, "distances_Å": {"Rh–O": [1.941, 1.952]}, "Hirshfeld_charge_e": 0.06, "Hirshfeld_spin": 0.02}, {"part": "CO", "count": 1, "distances_Å": {"Rh–C": 2.003}, "Hirshfeld_charge_e": 0.22, "Hirshfeld_spin": 0.0}], "angles_degrees": {"C–Rh–O": [88, 178], "O–Rh–O": [94]}, "zero_point_energy_eV": 2.099, "atoms_Å": "Rh 0.000 0.000 0.000; F -1.829 3.503 -2.335; C -1.466 3.807 -1.087; F -0.939 5.029 -1.069; F -2.537 3.779 -0.295; C -0.440 2.750 -0.597; O -0.977 1.585 -0.547; C 0.861 3.128 -0.297; C 1.832 2.213 0.127; C 3.276 2.685 0.435; F 3.581 2.356 1.690; F 3.392 4.002 0.286; F 4.115 2.071 -0.401; O 1.671 0.965 0.295; H 1.136 4.177 -0.397; C -1.681 -1.052 -0.283; O -2.644 -1.598 -0.455"}}, {"species": "Rh(hfac)(CO)⁻", "spin": "doublet", "⟨S²⟩_in_ωB97M-V": 0.76, "spins_relaxed": ["doublet", "quartet"], "starts_relaxed": {"by the learned potential": 24, "by DFT": 4}, "in_ωB97X-D3(BJ)": {"parts": [{"part": "Rh", "count": 1, "Hirshfeld_charge_e": 0.0, "Hirshfeld_spin": 0.92}, {"part": "hfac", "count": 1, "distances_Å": {"Rh–O": [2.172, 2.37]}, "Hirshfeld_charge_e": -0.67, "Hirshfeld_spin": 0.06}, {"part": "CO", "count": 1, "distances_Å": {"Rh–C": 1.8}, "Hirshfeld_charge_e": -0.33, "Hirshfeld_spin": 0.03}], "angles_degrees": {"C–Rh–O": [107, 171], "O–Rh–O": [82]}, "zero_point_energy_eV": 2.021, "atoms_Å": "Rh 0.000 0.000 0.000; F 1.905 3.403 -3.077; C 2.017 2.178 -3.603; F 3.284 2.056 -4.067; F 1.203 2.125 -4.685; C 1.637 1.067 -2.579; O 0.866 1.424 -1.684; C 2.192 -0.213 -2.844; C 1.916 -1.346 -2.070; C 2.595 -2.676 -2.486; F 3.336 -2.588 -3.613; F 3.417 -3.119 -1.513; F 1.675 -3.637 -2.700; O 1.195 -1.474 -1.057; H 2.864 -0.316 -3.694; C -1.057 1.015 1.045; O -1.736 1.696 1.706"}}], "notes_on_the_results": {"doubts": ["ωB97M-V lies 0.34 eV outside the other functionals' range for Rh(hfac)(CO) → Rh(hfac) + CO, so the main value is unsure. In smaller compounds of transition metals where it did so, CCSD(T) usually lay towards the others.", "The singlet of Rh(hfac) lies too close to its triplet to be sure of its spin.", "In ωB97M-V, Rh(hfac)⁻ is a mixture of spins (⟨S²⟩ is 1.36, against 0.75 for a pure doublet), and no energy is corrected for that."]}, "run_times": ["ωB97X-D3(BJ) relaxations of a neutral species, with its vibrations, and its single points in four functionals and with spin–orbit coupling, and its ions at that structure, its Hartree–Fock orbitals and its dipole in small fields, in PySCF, 3 runs (14 to 17 atoms): 1,378 to 3,465 s each on 16 vCPUs (AMD EPYC, Intel Xeon).", "search over the ions' shapes, conformers and spins, with the learned potential OrbMol-v2, 4 runs (3 to 17 atoms): 18 to 116 s each on 4 vCPUs (AMD EPYC).", "ωB97X-D3(BJ) relaxations of a cation, with its vibrations, and its single points in four functionals and with spin–orbit coupling, in PySCF, 3 runs (14 to 17 atoms): 1,197 to 3,445 s each on 16 vCPUs (AMD EPYC, Intel Xeon).", "ωB97X-D3(BJ) relaxations of an anion, with its vibrations, and its single points in four functionals and with spin–orbit coupling, in PySCF, 3 runs (14 to 17 atoms): 806 to 3,909 s each on 16 vCPUs (AMD EPYC).", "search over shapes, conformers and spins, with the learned potential OrbMol-v2 (3 atoms): 13 s on 4 vCPUs (AMD EPYC).", "ωB97X-D3(BJ) relaxations of a neutral species, with its vibrations, and its single points in four functionals and with spin–orbit coupling, and its ions at that structure, its Hartree–Fock orbitals and its dipole in small fields, in PySCF, 2 runs (2 to 3 atoms): 21 to 331 s each on 4 vCPUs (AMD EPYC).", "ωB97X-D3(BJ) relaxations of a cation, with its vibrations, and its single points in four functionals and with spin–orbit coupling, in PySCF, 2 runs (2 to 3 atoms): 26 to 246 s each on 4 vCPUs (AMD EPYC).", "ωB97X-D3(BJ) relaxations of an anion, with its vibrations, and its single points in four functionals and with spin–orbit coupling, in PySCF (3 atoms): 273 s on 4 vCPUs (AMD EPYC).", "ωB97X-D3(BJ) relaxations of an anion, in PySCF (2 atoms): 14 s on 4 vCPUs (AMD EPYC)."]}